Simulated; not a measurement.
{"formula": "ScRh2Sn2", "space_group": "Pmmn", "property": "Mössbauer parameters", "of": {"nucleus": "119Sn"}, "method": {"name": "r²SCAN", "program": "dft", "known_error": "In our tests its isomer shifts missed 27 measured ones by 0.12 mm/s on average, and its splittings were typically a quarter off, and too large for tin(II)."}, "notes": ["The parameters are for atoms at rest. Velocities are for the γ ray of 23.87 keV. The splitting has the sign of eQVzz, for the excited level's tabulated quadrupole moment Q of −132 mb (Stone, IAEA, INDC(NDS)-0833, 2021). A site's number counts its element's sites in the structure's order.", "The isomer shift is against CaSnO₃ or SnO₂, from the density at the nucleus by a straight line that is fitted to the measured shifts of 27 sites. How well it ranks similar crystals hasn't been tested.", "Spin–orbit coupling is left out, which can move the gradients at and beside Sn. In our tests it moved some heavy elements' by next to nothing, and Bi's in Bi₂Se₃ by over half."], "structure": {"origin_choice": 2, "cell": {"a": 4.374, "b": 4.485, "c": 9.747}, "sites": [["Sc", "2a", 0.25, 0.25, 0.1744], ["Rh", "2b", 0.25, 0.75, 0.0003], ["Rh", "2b", 0.25, 0.75, 0.3317], ["Sn", "2a", 0.25, 0.25, 0.495], ["Sn", "2a", 0.25, 0.25, 0.8284]], "relaxed_in": "r²SCAN", "starting_structure": "a calculated one from the Alexandria database"}, "values": {"sites": {"Sn1": {"isomer_shift_mm_per_s": 1.75, "quadrupole_splitting_mm_per_s": 0.89, "Vzz_1e21_V_per_m2": -10.5, "asymmetry": 0.39, "Vzz_axis": "along c"}, "Sn2": {"isomer_shift_mm_per_s": 1.54, "quadrupole_splitting_mm_per_s": 1.2, "Vzz_1e21_V_per_m2": -14.4, "asymmetry": 0.11, "Vzz_axis": "along a"}}, "mean_isomer_shift_mm_per_s": 1.65}, "ground_state": {"method": "r²SCAN", "program": "dft", "energy_above_hull_meV_per_atom": 25, "magnetic_order": "none"}, "notes_on_the_results": {"notes": ["By Löwdin's projections, Sn1's valence shell holds 1.38 s and 2.63 p electrons, of which the p orbital along the axis of Vzz holds 0.99 electrons, and the two across it 0.82 each on average; Sn2's valence shell holds 1.36 s and 2.90 p electrons, of which the p orbital along the axis of Vzz holds 1.06 electrons, and the two across it 0.92 each on average. These counts move charge from anions to cations, so they compare only between sites with like neighbours, and to about 0.03 electron. In our tests an imbalance of under 0.2 electron followed the gradient poorly. In a few test crystals an s electron was worth about +3.6 mm/s of shift, and a p electron −0.4."]}, "run_times": {"this_property": ["r²SCAN single point with electric field gradients, 2 runs (10 atoms): 16 s (990 k-points) and 28 s (2,028 k-points) on 16 vCPUs (AMD EPYC).", "r²SCAN single point (10 atoms, 486 k-points): 42 s on 4 vCPUs (AMD EPYC).", "Together these used 15 vCPU-minutes."]}}